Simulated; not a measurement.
{"formula": "AmTiSiO5", "space_group": "Cc", "property": "magnetic ordering temperature, exchange couplings and magnons", "method": {"name": "r²SCAN+U (U = 1.4 eV on Ti) fit to collinear orders' energies, with a classical Monte Carlo", "program": "The DFT code and UppASD 6.0.2", "known_error": "On oxides and fluorides with a U it was mostly too low, and came within a quarter of the measured ordering temperature for 7 of 9 in our first test but only 1 of 11 in a second, where it gave 0.1 to 2 times the measured one, and it was far too high for a ferromagnetic iodide."}, "notes": ["These values belong to the calculated collinear order, which may well not be the real one, and another order would have others.", "The Curie–Weiss temperature is much rougher than an ordering temperature, and can have the wrong sign where couplings compete.", "With a U the couplings and magnons may still be too strong. Classical spins order too low, which can hide that in the temperature.", "The remaining notes are on the crystal's structure and ground state.", "Nearly all the compounds of Am from which the hull is built are copies of like elements' compounds, so a missing competing phase is likelier than usual.", "A partly filled 5f shell has several states in r²SCAN, and a calculation can end in one that is up to 0.1 eV per atom above the lowest, with another gap and another ranking of the magnetic orders. An order of the 5f electrons can distort a crystal far more here than it really does: in our tests it strained a cubic one by 3.5%. In our tests against measurement, r²SCAN bound trivalent americium too weakly, by about 0.8 eV for each Am atom, and tetravalent by 0.4. So it can make americium divalent where it really isn't.", "The ground state's moments on americium are the spins alone, without the orbital moments that spin–orbit coupling brings. In trivalent americium, the usual kind, the orbital moment cancels the spin, so americium may really have no moment.", "r²SCAN puts the filled 5f levels of americium too high and the empty ones too low, so the real gap may be much wider than r²SCAN's, as it was by 1.5 to 2 eV in our tests of three dioxides.", "r²SCAN+U can choose the wrong magnetic order, or give one to a crystal that really has none."], "caution": "Some of these results are doubtful; see the notes after them.", "structure": {"cell": {"a": 6.664, "b": 9.005, "c": 7.039, "beta": 112.85}, "sites": [["Am", "4a", 0, 0.1643, 0], ["Ti", "4a", 0.0087, 0.4963, 0.2729], ["Si", "4a", 0.0063, 0.1819, 0.5217], ["O", "4a", 0.0084, 0.4233, 0.0219], ["O", "4a", 0.1086, 0.2826, 0.3888], ["O", "4a", 0.1819, 0.0719, 0.6897], ["O", "4a", 0.3277, 0.4311, 0.8605], ["O", "4a", 0.4002, 0.2122, 0.1479]], "relaxed_in": "r²SCAN+U (U = 1.4 eV on Ti)", "starting_structure": "a guess, made by putting other elements into another crystal's structure, with its cell estimated from like compounds, by learned potentials and a fit to DFT's volumes"}, "values": {"neel_temperature_K": null}, "ground_state": {"method": "r²SCAN+U", "program": "dft", "energy_above_hull_meV_per_atom": 0, "magnetic_order": "antiferromagnetic", "kind_of_order_is_decided_in_this_method": false}, "notes_on_the_results": {"notes": ["Because of the f moments of Am, none of the figures below is given as a value.", "The couplings are from the energies of collinear orders, with the relaxed crystal held. 24 runs were made, in cells of up to 32 atoms, of which 1 is left out, for moments that changed their sizes or directions. The k-meshes have 48 to 100 points.", "They are fitted to E = −Σ J e·e over pairs of unit vectors, so a positive J favours parallel spins. There are 16 couplings, out to 5.8 Å, which take in those of longer bonds. Of the couplings, 12 are too small to tell from none, and taken as none. The fit misses the energies by 1.8 meV per spin, where those energies span 71 meV per spin. With only 7 of the couplings it misses by 2.3, so the others may be standing in for something else, and the results are rough. The spins are Am 6.3 and Ti 0.7 μB, by the orders' net moments. Spin–orbit coupling is left out, and the functional describes the f moments of Am badly, so what follows may be far from the truth.", "The chief couplings in meV, each with the first atom's number of such neighbours and how their spins lie: Am–Ti +66.3 (1 at 3.36 Å, parallel), +2.5 (1 at 3.54 Å, opposed), +4.7 (1 at 4.65 Å, opposed), −3.3 (1 at 5.12 Å, opposed).", "All of one atom's couplings add up to: Am +62.4, Ti +62.4 meV. In such a sum each counts as positive where it favours this order. In the model, parallel spins lie 4.0 meV per spin below this order, with the structure held.", "Cooled in UppASD, the model ends in another collinear order, 3.9 meV per spin below this order. That gain is 11.2% of the cooled state's energy. In that state the Am–Ti pairs at 4.65 Å that are opposed in this order have a mean cosine of +1.00, and the Am–Ti pairs at 5.12 Å that are opposed in this order have a mean cosine of +1.00.", "In a classical Monte Carlo (UppASD) the cooled state orders at 16 K, against 272 K in mean field. That state isn't the collinear order that was calculated. The Curie–Weiss temperature is +62 K for these classical spins.", "With the same couplings, quantum spins that all had one S would have mean-field and Curie–Weiss temperatures (S + 1)/S times as large as these classical ones. But the model's moments differ in size, and if the real spins do too, no such factor holds.", "The remaining notes are on the crystal's structure and ground state.", "The crystal's relaxation began in space group C2/c with 16 atoms in the primitive cell, and didn't keep that symmetry.", "The magnetic order is undecided, since the lowest states are too close to rank with confidence.", "The gap depends on the order: in r²SCAN+U and on the same k-points, another state, with a net moment of 7.0 μB per formula unit, has a gap that is 0.16 eV narrower."]}, "run_times": {"this_property": ["r²SCAN+U single point, 24 runs (spin-polarised): from 31 s (16 atoms, 100 k-points) to 14 min (32 atoms, 60 k-points) on 16 vCPUs, summing to 93 min.", "UppASD, classical Heisenberg Monte Carlo temperature scan with the model's ground state (4 spins and 8 couplings per cell, supercells of some thousands of spins): 25 s on 16 vCPUs (AMD EPYC).", "Together these used 25 vCPU-hours."]}}